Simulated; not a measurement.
{"formula": "Ba2CaAl2As4", "space_group": "C2/m", "property": "point defect", "of": {"defect": "La on Ba's site"}, "method": {"name": "DD-RSH-CAM supercell at one k-point, with the atoms held where r²SCAN+rVV10 left them after a search in PBEsol, and corrected for its size", "program": "VASP 6.6.1, with our DFT code for the band gap and the permittivities, and pydefect 0.10.1 for the correction", "known_error": "Seventeen donors' levels were 0.19 eV from measured ones on average, but the six deeper than 0.1 eV were 0.4 off and the worst 1.7."}, "notes": ["Charges from +1 to −1 were calculated, in a supercell of 54 atoms whose images lie 11.0 Å apart. There, at one mean-value k-point, away from Γ, VASP relaxed eleven defect structures with PBEsol, and then, with r²SCAN+rVV10, the best at each charge that the defect held. A relaxation stops, often at its first step in the second functional, once it is predicted to gain under 4 meV more in the first or 8 meV in the second, and that gain is counted. One that runs out of steps may have up to 50 meV left. The size correction (after Kumagai and Oba) uses a static permittivity of 15.1 to 17.9 by axis.", "Only the nearest neighbours are listed, so longer bonds may be left out.", "A shallow level's depth isn't the hybrid's own, since the model takes its mass and permittivity from the study in r²SCAN."], "caution": "Some of these results are doubtful; see the notes after them.", "values": {"host_band_gap_eV": 0.9, "stable_charges": [1, 0], "transition_levels": [{"charges": "+1/0", "above_valence_band_eV": 0.89, "below_conduction_band_eV": 0.01, "kind": "shallow donor"}]}, "structure": {"cell": {"a": 15.914, "b": 4.129, "c": 7.767, "beta": 109.65}, "sites": [["Ba", "4i", 0.1235, 0, 0.5445], ["Ca", "2a", 0, 0, 0], ["Al", "4i", 0.3296, 0, 0.0231], ["As", "4i", 0.2106, 0, 0.181], ["As", "4i", 0.475, 0, 0.2502]], "relaxed_in": "r²SCAN+rVV10", "starting_structure": "a calculated one from the Alexandria database"}, "ground_state": {"method": "r²SCAN+rVV10", "program": "our DFT code", "energy_above_hull_meV_per_atom": 5, "magnetic_order": "none"}, "notes_on_the_results": {"notes": ["VASP then ran DD-RSH-CAM on two of the defect's structures and on the perfect cell, with the atoms held. Those are the states that were stable in r²SCAN or might become so, with any other spin that lay lowest in PBEsol but that neither of the two could hold, and the hybrid hasn't tested any other charge. The valence-band top is the perfect cell's highest level, moved by r²SCAN's step from its k-point to the true top, and the gap of 0.9 eV is DD-RSH-CAM's by our DFT code. DD-RSH-CAM's share of exact exchange falls from 100% at short range to 11% at long range, which is the inverse of the crystal's electronic permittivity, and is half way between at 0.4 Å.", "As the Fermi level rises through the gap, the defect's charge goes from +1 to 0. (+1/0) is shallow: no deeper state of its electron was found, and a hydrogen-like model with a calculated band mass of 0.31 free-electron masses binds it by roughly 0.015 eV. No negative state was found to be stable in the gap.", "Counting from the valence-band top, the study from r²SCAN+rVV10's energies, in HSE06's gap of 0.8 eV, has (+1/0) shallow, about 0.015 eV from the conduction-band bottom by a hydrogen-like model.", "At a charge of +1, it has 7 As at 3.01 to 3.62 Å, 1 Ba at 3.73 Å, 2 Al at 3.79 Å and 1 Ca at 3.96 Å, where Ba had 7 As at 3.31 to 3.54 Å, 1 Ba at 3.75 Å, 2 Al at 3.80 Å and 1 Ca at 4.02 Å, and lies 0.3 Å off the site.", "Where La has a partly filled d or f shell, its levels are less sure, since its structures and spins come from semilocal functionals, and a hybrid too can misplace such a shell. At a charge of −1 the extra electrons spread widely from each of the search's usual starting structures that settled in PBEsol, whose conduction band lies too low. So four distorted starting structures were relaxed again at a k-point where that band lies 0.07 eV higher. None gave a settled structure with those electrons localised in the gap. A DX centre isn't ruled out.", "The remaining notes are on the crystal's structure and ground state.", "At its size, the gap in r²SCAN+rVV10 is typically 20 to 40% too narrow, by our tests, and can be under half the real one."]}, "run_times": {"this_property": ["Our DFT code, r²SCAN DFPT permittivity and Born charges with their ground state (9 atoms, 160 k-points, further k-points of its own for the field's response): 68 s on 16 vCPUs (AMD EPYC).", "Our DFT code, RPA@r²SCAN dielectric matrix at one q-point with its ground state (9 atoms, 3 k-points, 1,002 empty bands, 150 eV screening cutoff): 9 s on 16 vCPUs (AMD EPYC).", "Our DFT code, DD-RSH-CAM single point (9 atoms, 80 k-points): 4.1 min on 16 vCPUs (Intel Xeon).", "Our DFT code, DD-RSH-CAM's screened stand-in single point with band energies (9 atoms, 80 k-points, bands at 2 k-points): 88 s on 16 vCPUs (AMD EPYC).", "Our DFT code, r²SCAN single point, 2 runs (9 atoms): 9 s (48 k-points) and 16 s (160 k-points) on 4 vCPUs (AMD EPYC).", "Our DFT code, r²SCAN single point with band energies (9 atoms, 96 k-points, bands at 178 k-points): 15 s on 16 vCPUs (AMD EPYC).", "Our DFT code, r²SCAN single point with band energies, 2 runs (9 atoms, 96 k-points): 19 s (bands at 32 k-points) and 19 s (bands at 26 k-points) on 4 vCPUs (AMD EPYC).", "Our DFT code, HSE06 single point with band energies (9 atoms, 80 k-points, bands at 2 k-points): 2.4 min on 16 vCPUs (AMD EPYC).", "Our DFT code, r²SCAN single point with band energies (9 atoms, 80 k-points, bands at 4 k-points): 10 s on 4 vCPUs (AMD EPYC).", "Our DFT code, r²SCAN DFPT Γ-point phonons, permittivity and Born charges with their ground state (9 atoms, 160 k-points, further k-points of its own for the field's response): 95 s on 16 vCPUs (AMD EPYC).", "pydefect, finite-size charge corrections, 14 runs: 2 s each on 4 vCPUs (Intel Xeon), summing to 28 s.", "Its runs, timed or not, include those on the perfect crystal, and the semilocal search for the defect's structures."]}}